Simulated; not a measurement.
{"series": "Zn on the Al site of amorphous Al₂O₃ in a stack of amorphous Al₂O₃ on amorphous InGaZnO₄, by its depth at interface 2, amorphous InGaZnO₄ over amorphous Al₂O₃", "what_changes": "its depth, and with it the local bonds and strain, and the potential of any built-in field, which in a glass is an accident of this small cell", "about": "These values are gathered from the members' own records, and the series may have further members that aren't given here. A pair of members is compared in the methods that have both. The methods disagree on it if two put it in opposite orders, each by more than any stated margin, and it's otherwise too close to tell if one is within that margin. Signs are counted likewise. A percentage is null where the mean size is within the margin. Agreement between methods doesn't show that they're right.", "quantities": [{"quantity": "the level +1/0, in eV over the valence edge of amorphous InGaZnO₄", "methods_and_checks": ["Plane-wave PAW DFT, with waves that fade out about a cutoff of 510 eV and end at 561, the one k-point (¼, ¼, ¼) and 0.01 eV of Gaussian smearing. The meta-GGA r²SCAN and the screened hybrid HSE06 each relaxed all the atoms, at a fixed lattice. Each cell is a periodic stack of 200 to 350 atoms or so, and a charge's images are corrected for in a model of layered dielectrics. Each charge has the lowest form that a search found near that site with the charge kept at the defect. Where a level lies outside the stack's gap, one of its charges is only metastable, and may lie several eV over a form that gives its carrier to the bands. A layer's band edges are calculated apart, in the same functional on a k-mesh, and lined up by the potential at its inner atoms. They are the bulk material's, and lack a thin layer's confinement, though a monolayer's are those of the lone sheet. A crystal's have r²SCAN's shift from spin–orbit coupling, which nothing else has, and a glass's lie in the tails of its bands. Against 10 measured levels of dangling bonds at Si and SiC under SiO₂, HSE06 was 0.58 eV off on average (28% of the gap). That failed our check, as it did no better between like cases than predicting no change. On Si its +1/0 levels were on average 0.31 eV too low (28%), and its 0/−1 levels 0.13 eV too high (12%). On SiC those of a C adatom over a second-layer C, which may not be the measured centre, were 2.01 eV too high (62%). Against 46 measured levels of main-group defects in bulk crystals, placed in the middle of such stacks' channels, HSE06 gave a value for 43, and was 0.13 eV off on average (7% of the gap). That missed our marks, but beat predicting no change between like cases. Against 24 measured levels of transition metals placed likewise, HSE06 was 0.18 eV off on average (13% of the gap). That passed our check. Against 9 measured levels in insulators, which are less surely assigned, HSE06 gave a value for 7, and was 0.54 eV off on average (8% of the insulator's calculated gap), mostly too low. That missed our marks, but beat predicting no change between like cases. Against 36 measured valence offsets at insulators, HSE06 was 0.73 eV off on average (36% of their size), mostly too low. That missed our marks, but beat predicting no change between like cases. HSE06's isotropic hyperfine couplings were a median of 22% from 9 measured ones. That missed our marks, but beat predicting no change between like cases."], "members": [{"member": "4.9 Å into the amorphous Al₂O₃ from interface 2, amorphous InGaZnO₄ over amorphous Al₂O₃ (at Al151, which was bonded to five O)", "note": "In HSE06's charge +1 the stack's own anions have bonded to each other (O208–O236), which takes two holes. A level that makes such a bond may be the stack's own, and the search reaches it beside only some defects.", "HSE06": 1.07, "HISS": 1.49, "TASK": -0.17}, {"member": "2.0 Å into the amorphous Al₂O₃ from interface 2, amorphous InGaZnO₄ over amorphous Al₂O₃ (at Al166, which was bonded to four O)", "note": "In HSE06 these two charges are never the lowest together. In HSE06's charge +1 the stack's own anions have bonded to each other (O73–O135), which takes two holes. A level that makes such a bond may be the stack's own, and the search reaches it beside only some defects. In a cell of twice the area, charge +1 relaxed to other bonds, which is part of its change there.", "HSE06": 1.15, "HISS": 1.59, "TASK": -0.31}, {"member": "0.4 Å into the amorphous Al₂O₃ from interface 2, amorphous InGaZnO₄ over amorphous Al₂O₃ (at Al181, which was bonded to four O)", "note": "In HSE06 these two charges are never the lowest together. In HSE06's charge +1 the stack's own anions have bonded to each other (O73–O135), which takes two holes. A level that makes such a bond may be the stack's own, and the search reaches it beside only some defects. In a cell of twice the area, charge 0 relaxed to other bonds, which is part of its change there.", "HSE06": 1.27, "HISS": 1.86, "TASK": -0.06}], "agreement": {"margin": 0.05, "HISS against HSE06": {"on_each_member's_sign": {"agree": 3, "disagree": 0}, "on_each_pair's_order": {"agree": 3, "disagree": 0}, "mean_difference": 0.483, "mean_absolute_difference_as_percent_of_the_mean_size": 41.5, "mean_absolute_difference_in_changes_between_members_as_percent_of_their_mean_size": 85.0}, "TASK against HSE06": {"on_each_member's_sign": {"agree": 0, "disagree": 3}, "on_each_pair's_order": {"agree": 2, "disagree": 1}, "mean_difference": -1.34, "mean_absolute_difference_as_percent_of_the_mean_size": 115.5, "mean_absolute_difference_in_changes_between_members_as_percent_of_their_mean_size": 110.0}}}, {"quantity": "the level 0/−1, in eV over the valence edge of amorphous InGaZnO₄", "methods_and_checks": ["Plane-wave PAW DFT, with waves that fade out about a cutoff of 510 eV and end at 561, the one k-point (¼, ¼, ¼) and 0.01 eV of Gaussian smearing. The meta-GGA r²SCAN and the screened hybrid HSE06 each relaxed all the atoms, at a fixed lattice. Each cell is a periodic stack of 200 to 350 atoms or so, and a charge's images are corrected for in a model of layered dielectrics. Each charge has the lowest form that a search found near that site with the charge kept at the defect. Where a level lies outside the stack's gap, one of its charges is only metastable, and may lie several eV over a form that gives its carrier to the bands. A layer's band edges are calculated apart, in the same functional on a k-mesh, and lined up by the potential at its inner atoms. They are the bulk material's, and lack a thin layer's confinement, though a monolayer's are those of the lone sheet. A crystal's have r²SCAN's shift from spin–orbit coupling, which nothing else has, and a glass's lie in the tails of its bands. Against 10 measured levels of dangling bonds at Si and SiC under SiO₂, HSE06 was 0.58 eV off on average (28% of the gap). That failed our check, as it did no better between like cases than predicting no change. On Si its +1/0 levels were on average 0.31 eV too low (28%), and its 0/−1 levels 0.13 eV too high (12%). On SiC those of a C adatom over a second-layer C, which may not be the measured centre, were 2.01 eV too high (62%). Against 46 measured levels of main-group defects in bulk crystals, placed in the middle of such stacks' channels, HSE06 gave a value for 43, and was 0.13 eV off on average (7% of the gap). That missed our marks, but beat predicting no change between like cases. Against 24 measured levels of transition metals placed likewise, HSE06 was 0.18 eV off on average (13% of the gap). That passed our check. Against 9 measured levels in insulators, which are less surely assigned, HSE06 gave a value for 7, and was 0.54 eV off on average (8% of the insulator's calculated gap), mostly too low. That missed our marks, but beat predicting no change between like cases. Against 36 measured valence offsets at insulators, HSE06 was 0.73 eV off on average (36% of their size), mostly too low. That missed our marks, but beat predicting no change between like cases. HSE06's isotropic hyperfine couplings were a median of 22% from 9 measured ones. That missed our marks, but beat predicting no change between like cases."], "members": [{"member": "4.9 Å into the amorphous Al₂O₃ from interface 2, amorphous InGaZnO₄ over amorphous Al₂O₃ (at Al151, which was bonded to five O)", "note": "In HSE06's charge +1 the stack's own anions have bonded to each other (O208–O236), which takes two holes. A level that makes such a bond may be the stack's own, and the search reaches it beside only some defects.", "HSE06": 1.23, "HISS": 1.79, "TASK": 0.33, "r²SCAN": 0.45}, {"member": "2.0 Å into the amorphous Al₂O₃ from interface 2, amorphous InGaZnO₄ over amorphous Al₂O₃ (at Al166, which was bonded to four O)", "note": "In HSE06 these two charges are never the lowest together. In HSE06's charge +1 the stack's own anions have bonded to each other (O73–O135), which takes two holes. A level that makes such a bond may be the stack's own, and the search reaches it beside only some defects. In a cell of twice the area, charge +1 relaxed to other bonds, which is part of its change there.", "HSE06": 0.95, "HISS": 1.42, "TASK": 0.25, "r²SCAN": 0.24}, {"member": "1.3 Å into the amorphous Al₂O₃ from interface 2, amorphous InGaZnO₄ over amorphous Al₂O₃ (at Al170, which was bonded to four O)", "HSE06": 0.98, "HISS": 1.52, "TASK": 0.09, "r²SCAN": 0.43}, {"member": "0.4 Å into the amorphous Al₂O₃ from interface 2, amorphous InGaZnO₄ over amorphous Al₂O₃ (at Al181, which was bonded to four O)", "note": "In HSE06 these two charges are never the lowest together. In HSE06's charge +1 the stack's own anions have bonded to each other (O73–O135), which takes two holes. A level that makes such a bond may be the stack's own, and the search reaches it beside only some defects. In a cell of twice the area, charge 0 relaxed to other bonds, which is part of its change there.", "HSE06": 1.14, "HISS": 1.49, "TASK": 0.4, "r²SCAN": 0.47}], "agreement": {"margin": 0.05, "HISS against HSE06": {"on_each_member's_sign": {"agree": 4, "disagree": 0}, "on_each_pair's_order": {"agree": 4, "disagree": 0, "too_close_to_tell": 2}, "mean_difference": 0.48, "mean_absolute_difference_as_percent_of_the_mean_size": 44.7, "mean_absolute_difference_in_changes_between_members_as_percent_of_their_mean_size": 70.0}, "TASK against HSE06": {"on_each_member's_sign": {"agree": 4, "disagree": 0}, "on_each_pair's_order": {"agree": 4, "disagree": 1, "too_close_to_tell": 1}, "mean_difference": -0.807, "mean_absolute_difference_as_percent_of_the_mean_size": 75.1, "mean_absolute_difference_in_changes_between_members_as_percent_of_their_mean_size": 75.0}, "r²SCAN against HSE06": {"on_each_member's_sign": {"agree": 4, "disagree": 0}, "on_each_pair's_order": {"agree": 2, "disagree": 0, "too_close_to_tell": 4}, "mean_difference": -0.677, "mean_absolute_difference_as_percent_of_the_mean_size": 63.0, "mean_absolute_difference_in_changes_between_members_as_percent_of_their_mean_size": 73.0}}}, {"quantity": "the formation energy of charge +1, in eV, with atoms exchanged with their elements and the Fermi level at the valence edge of amorphous InGaZnO₄", "methods_and_checks": ["Plane-wave PAW DFT, with waves that fade out about a cutoff of 510 eV and end at 561, the one k-point (¼, ¼, ¼) and 0.01 eV of Gaussian smearing. The meta-GGA r²SCAN and the screened hybrid HSE06 each relaxed all the atoms, at a fixed lattice. Each cell is a periodic stack of 200 to 350 atoms or so, and a charge's images are corrected for in a model of layered dielectrics. Each charge has the lowest form that a search found near that site with the charge kept at the defect. Where a level lies outside the stack's gap, one of its charges is only metastable, and may lie several eV over a form that gives its carrier to the bands. A layer's band edges are calculated apart, in the same functional on a k-mesh, and lined up by the potential at its inner atoms. They are the bulk material's, and lack a thin layer's confinement, though a monolayer's are those of the lone sheet. A crystal's have r²SCAN's shift from spin–orbit coupling, which nothing else has, and a glass's lie in the tails of its bands. Against 10 measured levels of dangling bonds at Si and SiC under SiO₂, HSE06 was 0.58 eV off on average (28% of the gap). That failed our check, as it did no better between like cases than predicting no change. On Si its +1/0 levels were on average 0.31 eV too low (28%), and its 0/−1 levels 0.13 eV too high (12%). On SiC those of a C adatom over a second-layer C, which may not be the measured centre, were 2.01 eV too high (62%). Against 46 measured levels of main-group defects in bulk crystals, placed in the middle of such stacks' channels, HSE06 gave a value for 43, and was 0.13 eV off on average (7% of the gap). That missed our marks, but beat predicting no change between like cases. Against 24 measured levels of transition metals placed likewise, HSE06 was 0.18 eV off on average (13% of the gap). That passed our check. Against 9 measured levels in insulators, which are less surely assigned, HSE06 gave a value for 7, and was 0.54 eV off on average (8% of the insulator's calculated gap), mostly too low. That missed our marks, but beat predicting no change between like cases. Against 36 measured valence offsets at insulators, HSE06 was 0.73 eV off on average (36% of their size), mostly too low. That missed our marks, but beat predicting no change between like cases. HSE06's isotropic hyperfine couplings were a median of 22% from 9 measured ones. That missed our marks, but beat predicting no change between like cases."], "members": [{"member": "4.9 Å into the amorphous Al₂O₃ from interface 2, amorphous InGaZnO₄ over amorphous Al₂O₃ (at Al151, which was bonded to five O)", "note": "In HSE06's charge +1 the stack's own anions have bonded to each other (O208–O236), which takes two holes. A level that makes such a bond may be the stack's own, and the search reaches it beside only some defects.", "HSE06": 4.85, "HISS": 4.66}, {"member": "2.0 Å into the amorphous Al₂O₃ from interface 2, amorphous InGaZnO₄ over amorphous Al₂O₃ (at Al166, which was bonded to four O)", "note": "In HSE06's charge +1 the stack's own anions have bonded to each other (O73–O135), which takes two holes. A level that makes such a bond may be the stack's own, and the search reaches it beside only some defects. In a cell of twice the area, charge +1 relaxed to other bonds, which is part of its change there.", "HSE06": 5.14, "HISS": 4.98}, {"member": "0.4 Å into the amorphous Al₂O₃ from interface 2, amorphous InGaZnO₄ over amorphous Al₂O₃ (at Al181, which was bonded to four O)", "note": "In HSE06's charge +1 the stack's own anions have bonded to each other (O73–O135), which takes two holes. A level that makes such a bond may be the stack's own, and the search reaches it beside only some defects. In a cell of twice the area, charge 0 relaxed to other bonds, which is part of its change there.", "HSE06": 4.76, "HISS": 4.56}], "agreement": {"margin": 0.05, "HISS against HSE06": {"on_each_member's_sign": {"agree": 3, "disagree": 0}, "on_each_pair's_order": {"agree": 3, "disagree": 0}, "mean_difference": -0.183, "mean_absolute_difference_as_percent_of_the_mean_size": 3.7, "mean_absolute_difference_in_changes_between_members_as_percent_of_their_mean_size": 10.5}}}, {"quantity": "the formation energy of charge 0, in eV, with atoms exchanged with their elements", "methods_and_checks": ["Plane-wave PAW DFT, with waves that fade out about a cutoff of 510 eV and end at 561, the one k-point (¼, ¼, ¼) and 0.01 eV of Gaussian smearing. The meta-GGA r²SCAN and the screened hybrid HSE06 each relaxed all the atoms, at a fixed lattice. Each cell is a periodic stack of 200 to 350 atoms or so, and a charge's images are corrected for in a model of layered dielectrics. Each charge has the lowest form that a search found near that site with the charge kept at the defect. Where a level lies outside the stack's gap, one of its charges is only metastable, and may lie several eV over a form that gives its carrier to the bands. A layer's band edges are calculated apart, in the same functional on a k-mesh, and lined up by the potential at its inner atoms. They are the bulk material's, and lack a thin layer's confinement, though a monolayer's are those of the lone sheet. A crystal's have r²SCAN's shift from spin–orbit coupling, which nothing else has, and a glass's lie in the tails of its bands. Against 10 measured levels of dangling bonds at Si and SiC under SiO₂, HSE06 was 0.58 eV off on average (28% of the gap). That failed our check, as it did no better between like cases than predicting no change. On Si its +1/0 levels were on average 0.31 eV too low (28%), and its 0/−1 levels 0.13 eV too high (12%). On SiC those of a C adatom over a second-layer C, which may not be the measured centre, were 2.01 eV too high (62%). Against 46 measured levels of main-group defects in bulk crystals, placed in the middle of such stacks' channels, HSE06 gave a value for 43, and was 0.13 eV off on average (7% of the gap). That missed our marks, but beat predicting no change between like cases. Against 24 measured levels of transition metals placed likewise, HSE06 was 0.18 eV off on average (13% of the gap). That passed our check. Against 9 measured levels in insulators, which are less surely assigned, HSE06 gave a value for 7, and was 0.54 eV off on average (8% of the insulator's calculated gap), mostly too low. That missed our marks, but beat predicting no change between like cases. Against 36 measured valence offsets at insulators, HSE06 was 0.73 eV off on average (36% of their size), mostly too low. That missed our marks, but beat predicting no change between like cases. HSE06's isotropic hyperfine couplings were a median of 22% from 9 measured ones. That missed our marks, but beat predicting no change between like cases."], "members": [{"member": "4.9 Å into the amorphous Al₂O₃ from interface 2, amorphous InGaZnO₄ over amorphous Al₂O₃ (at Al151, which was bonded to five O)", "note": "In HSE06's charge +1 the stack's own anions have bonded to each other (O208–O236), which takes two holes. A level that makes such a bond may be the stack's own, and the search reaches it beside only some defects.", "HSE06": 5.93, "HISS": 6.15, "r²SCAN": 5.9}, {"member": "2.0 Å into the amorphous Al₂O₃ from interface 2, amorphous InGaZnO₄ over amorphous Al₂O₃ (at Al166, which was bonded to four O)", "note": "In HSE06's charge +1 the stack's own anions have bonded to each other (O73–O135), which takes two holes. A level that makes such a bond may be the stack's own, and the search reaches it beside only some defects. In a cell of twice the area, charge +1 relaxed to other bonds, which is part of its change there.", "HSE06": 6.29, "HISS": 6.57, "r²SCAN": 6.25}, {"member": "1.3 Å into the amorphous Al₂O₃ from interface 2, amorphous InGaZnO₄ over amorphous Al₂O₃ (at Al170, which was bonded to four O)", "HSE06": 6.24, "HISS": 6.47, "r²SCAN": 5.94}, {"member": "0.4 Å into the amorphous Al₂O₃ from interface 2, amorphous InGaZnO₄ over amorphous Al₂O₃ (at Al181, which was bonded to four O)", "note": "In HSE06's charge +1 the stack's own anions have bonded to each other (O73–O135), which takes two holes. A level that makes such a bond may be the stack's own, and the search reaches it beside only some defects. In a cell of twice the area, charge 0 relaxed to other bonds, which is part of its change there.", "HSE06": 6.03, "HISS": 6.42, "r²SCAN": 5.94}], "agreement": {"margin": 0.05, "all methods": {"on_each_member's_sign": {"agree": 4, "disagree": 0}, "on_each_pair's_order": {"agree": 2, "disagree": 0, "too_close_to_tell": 4}}, "HISS against HSE06": {"on_each_member's_sign": {"agree": 4, "disagree": 0}, "on_each_pair's_order": {"agree": 4, "disagree": 0, "too_close_to_tell": 2}, "mean_difference": 0.28, "mean_absolute_difference_as_percent_of_the_mean_size": 4.6, "mean_absolute_difference_in_changes_between_members_as_percent_of_their_mean_size": 43.4}, "r²SCAN against HSE06": {"on_each_member's_sign": {"agree": 4, "disagree": 0}, "on_each_pair's_order": {"agree": 2, "disagree": 0, "too_close_to_tell": 4}, "mean_difference": -0.115, "mean_absolute_difference_as_percent_of_the_mean_size": 1.9, "mean_absolute_difference_in_changes_between_members_as_percent_of_their_mean_size": 66.7}}}, {"quantity": "the formation energy of charge −1, in eV, with atoms exchanged with their elements and the Fermi level at the valence edge of amorphous InGaZnO₄", "methods_and_checks": ["Plane-wave PAW DFT, with waves that fade out about a cutoff of 510 eV and end at 561, the one k-point (¼, ¼, ¼) and 0.01 eV of Gaussian smearing. The meta-GGA r²SCAN and the screened hybrid HSE06 each relaxed all the atoms, at a fixed lattice. Each cell is a periodic stack of 200 to 350 atoms or so, and a charge's images are corrected for in a model of layered dielectrics. Each charge has the lowest form that a search found near that site with the charge kept at the defect. Where a level lies outside the stack's gap, one of its charges is only metastable, and may lie several eV over a form that gives its carrier to the bands. A layer's band edges are calculated apart, in the same functional on a k-mesh, and lined up by the potential at its inner atoms. They are the bulk material's, and lack a thin layer's confinement, though a monolayer's are those of the lone sheet. A crystal's have r²SCAN's shift from spin–orbit coupling, which nothing else has, and a glass's lie in the tails of its bands. Against 10 measured levels of dangling bonds at Si and SiC under SiO₂, HSE06 was 0.58 eV off on average (28% of the gap). That failed our check, as it did no better between like cases than predicting no change. On Si its +1/0 levels were on average 0.31 eV too low (28%), and its 0/−1 levels 0.13 eV too high (12%). On SiC those of a C adatom over a second-layer C, which may not be the measured centre, were 2.01 eV too high (62%). Against 46 measured levels of main-group defects in bulk crystals, placed in the middle of such stacks' channels, HSE06 gave a value for 43, and was 0.13 eV off on average (7% of the gap). That missed our marks, but beat predicting no change between like cases. Against 24 measured levels of transition metals placed likewise, HSE06 was 0.18 eV off on average (13% of the gap). That passed our check. Against 9 measured levels in insulators, which are less surely assigned, HSE06 gave a value for 7, and was 0.54 eV off on average (8% of the insulator's calculated gap), mostly too low. That missed our marks, but beat predicting no change between like cases. Against 36 measured valence offsets at insulators, HSE06 was 0.73 eV off on average (36% of their size), mostly too low. That missed our marks, but beat predicting no change between like cases. HSE06's isotropic hyperfine couplings were a median of 22% from 9 measured ones. That missed our marks, but beat predicting no change between like cases."], "members": [{"member": "4.9 Å into the amorphous Al₂O₃ from interface 2, amorphous InGaZnO₄ over amorphous Al₂O₃ (at Al151, which was bonded to five O)", "note": "In HSE06's charge +1 the stack's own anions have bonded to each other (O208–O236), which takes two holes. A level that makes such a bond may be the stack's own, and the search reaches it beside only some defects.", "HSE06": 7.15, "HISS": 7.94, "r²SCAN": 6.36}, {"member": "2.0 Å into the amorphous Al₂O₃ from interface 2, amorphous InGaZnO₄ over amorphous Al₂O₃ (at Al166, which was bonded to four O)", "note": "In HSE06's charge +1 the stack's own anions have bonded to each other (O73–O135), which takes two holes. A level that makes such a bond may be the stack's own, and the search reaches it beside only some defects. In a cell of twice the area, charge +1 relaxed to other bonds, which is part of its change there.", "HSE06": 7.24, "HISS": 7.99, "r²SCAN": 6.49}, {"member": "1.3 Å into the amorphous Al₂O₃ from interface 2, amorphous InGaZnO₄ over amorphous Al₂O₃ (at Al170, which was bonded to four O)", "HSE06": 7.22, "HISS": 7.99, "r²SCAN": 6.37}, {"member": "0.4 Å into the amorphous Al₂O₃ from interface 2, amorphous InGaZnO₄ over amorphous Al₂O₃ (at Al181, which was bonded to four O)", "note": "In HSE06's charge +1 the stack's own anions have bonded to each other (O73–O135), which takes two holes. A level that makes such a bond may be the stack's own, and the search reaches it beside only some defects. In a cell of twice the area, charge 0 relaxed to other bonds, which is part of its change there.", "HSE06": 7.16, "HISS": 7.9, "r²SCAN": 6.4}], "agreement": {"margin": 0.05, "all methods": {"on_each_member's_sign": {"agree": 4, "disagree": 0}, "on_each_pair's_order": {"agree": 1, "disagree": 0, "too_close_to_tell": 5}}, "HISS against HSE06": {"on_each_member's_sign": {"agree": 4, "disagree": 0}, "on_each_pair's_order": {"agree": 2, "disagree": 0, "too_close_to_tell": 4}, "mean_difference": 0.763, "mean_absolute_difference_as_percent_of_the_mean_size": 10.6, "mean_absolute_difference_in_changes_between_members_as_percent_of_their_mean_size": 51.5}, "r²SCAN against HSE06": {"on_each_member's_sign": {"agree": 4, "disagree": 0}, "on_each_pair's_order": {"agree": 2, "disagree": 0, "too_close_to_tell": 4}, "mean_difference": -0.787, "mean_absolute_difference_as_percent_of_the_mean_size": 10.9, "mean_absolute_difference_in_changes_between_members_as_percent_of_their_mean_size": 100.0}}}, {"quantity": "the level +1/−1, in eV over the valence edge of amorphous InGaZnO₄", "methods_and_checks": ["Plane-wave PAW DFT, with waves that fade out about a cutoff of 510 eV and end at 561, the one k-point (¼, ¼, ¼) and 0.01 eV of Gaussian smearing. The meta-GGA r²SCAN and the screened hybrid HSE06 each relaxed all the atoms, at a fixed lattice. Each cell is a periodic stack of 200 to 350 atoms or so, and a charge's images are corrected for in a model of layered dielectrics. Each charge has the lowest form that a search found near that site with the charge kept at the defect. Where a level lies outside the stack's gap, one of its charges is only metastable, and may lie several eV over a form that gives its carrier to the bands. A layer's band edges are calculated apart, in the same functional on a k-mesh, and lined up by the potential at its inner atoms. They are the bulk material's, and lack a thin layer's confinement, though a monolayer's are those of the lone sheet. A crystal's have r²SCAN's shift from spin–orbit coupling, which nothing else has, and a glass's lie in the tails of its bands. Against 10 measured levels of dangling bonds at Si and SiC under SiO₂, HSE06 was 0.58 eV off on average (28% of the gap). That failed our check, as it did no better between like cases than predicting no change. On Si its +1/0 levels were on average 0.31 eV too low (28%), and its 0/−1 levels 0.13 eV too high (12%). On SiC those of a C adatom over a second-layer C, which may not be the measured centre, were 2.01 eV too high (62%). Against 46 measured levels of main-group defects in bulk crystals, placed in the middle of such stacks' channels, HSE06 gave a value for 43, and was 0.13 eV off on average (7% of the gap). That missed our marks, but beat predicting no change between like cases. Against 24 measured levels of transition metals placed likewise, HSE06 was 0.18 eV off on average (13% of the gap). That passed our check. Against 9 measured levels in insulators, which are less surely assigned, HSE06 gave a value for 7, and was 0.54 eV off on average (8% of the insulator's calculated gap), mostly too low. That missed our marks, but beat predicting no change between like cases. Against 36 measured valence offsets at insulators, HSE06 was 0.73 eV off on average (36% of their size), mostly too low. That missed our marks, but beat predicting no change between like cases. HSE06's isotropic hyperfine couplings were a median of 22% from 9 measured ones. That missed our marks, but beat predicting no change between like cases."], "members": [{"member": "2.0 Å into the amorphous Al₂O₃ from interface 2, amorphous InGaZnO₄ over amorphous Al₂O₃ (at Al166, which was bonded to four O)", "note": "In HSE06's charge +1 the stack's own anions have bonded to each other (O73–O135), which takes two holes. A level that makes such a bond may be the stack's own, and the search reaches it beside only some defects. In a cell of twice the area, charge +1 relaxed to other bonds, which is part of its change there.", "HSE06": 1.05, "HISS": 1.51, "TASK": -0.03}, {"member": "0.4 Å into the amorphous Al₂O₃ from interface 2, amorphous InGaZnO₄ over amorphous Al₂O₃ (at Al181, which was bonded to four O)", "note": "In HSE06's charge +1 the stack's own anions have bonded to each other (O73–O135), which takes two holes. A level that makes such a bond may be the stack's own, and the search reaches it beside only some defects. In a cell of twice the area, charge 0 relaxed to other bonds, which is part of its change there.", "HSE06": 1.2, "HISS": 1.67, "TASK": 0.17}], "agreement": {"margin": 0.05, "HISS against HSE06": {"on_each_member's_sign": {"agree": 2, "disagree": 0}, "on_each_pair's_order": {"agree": 1, "disagree": 0}, "mean_difference": 0.465, "mean_absolute_difference_as_percent_of_the_mean_size": 41.3, "mean_absolute_difference_in_changes_between_members_as_percent_of_their_mean_size": 6.7}, "TASK against HSE06": {"on_each_member's_sign": {"agree": 1, "disagree": 0, "too_close_to_tell": 1}, "on_each_pair's_order": {"agree": 1, "disagree": 0}, "mean_difference": -1.06, "mean_absolute_difference_as_percent_of_the_mean_size": 93.8, "mean_absolute_difference_in_changes_between_members_as_percent_of_their_mean_size": 33.3}}}]}